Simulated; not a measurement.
{"formula": "BiMnO(PO4)", "space_group": "P2_1/c", "property": "surface energy and band edges", "of": {"face": "(1 0 -1)", "termination": "O, with O at 0.45 Å, O at 0.63 Å and BiMn at 0.75 Å beneath it as cut"}, "method": {"name": "r²SCAN+U (U = 1.7 eV on Mn) on a slab, with HSE06 for the band edges that are marked so", "program": "dft", "known_error": "Magnets with a gap are untested, and on ten faces of other crystals ionisation energies were on average 0.8 eV too low in r²SCAN and 0.4 eV off in HSE06, and up to 1.7 and 1.1 too low. No slab in those tests had a U."}, "notes": ["The slab was started in the crystal's magnetic order, and no other was tried at the face.", "The band edges are the crystal's own, and leave out the face's states in the gap.", "The moments are sizes, for each element's outermost atoms, however deep those lie. Each is within a sphere whose radius is about 0.4 of its atom's shortest bond, so a change in that bond at the face changes the value by that alone.", "The cut isn't flat, but goes round some atoms.", "The cut breaks 7.0 Mn–O (2.10 to 2.24 Å) and 4.7 Bi–O (2.23 to 2.46 Å) bonds per nm², for the two new faces together.", "With a U, the d or f electrons at a face may have several states, and no other was sought.", "The slab is bare and stoichiometric. A learned potential (PET-OMat) chose its cut and starting positions, from which r²SCAN+U relaxed it, with its middle held. A reconstruction may have been missed.", "The remaining notes are on the crystal's structure and ground state.", "In our tests on oxides of divalent Mn or Ni, the gap in r²SCAN with a U was mostly too narrow, by up to 1.8 eV.", "With spin–orbit coupling a gap in r²SCAN+U is usually too narrow, so it needn't be nearer the real one than the gap without.", "r²SCAN+U can choose the wrong magnetic order, or give one to a crystal that really has none."], "caution": "Some of these results are doubtful; see the notes after them.", "values": {"surface_energy_J_per_m2": 0.6, "ionisation_energy_eV": 5.53, "electron_affinity_eV": 2.29, "ionisation_energy_hse06_eV": 6.17, "electron_affinity_hse06_eV": 2.03, "gap_at_face_eV": 2.84, "empty_surface_states_below_conduction_bottom_eV": 0.39, "tensile_surface_stress_averaged_over_directions_N_per_m": 1.1, "outer_atoms_move_out_from_slab_middle_A": {"O": -0.36}, "moment_within_spheres_of_topmost_atoms_μB": {"Mn": 4.07}, "their_moment_within_spheres_in_the_crystal_μB": {"Mn": 4.21}}, "structure": {"cell": {"a": 5.37, "b": 11.371, "c": 7.634, "beta": 112.29}, "sites": [["Bi", "4e", 0.0643, 0.0969, 0.1861], ["Mn", "4e", 0.4432, 0.0896, 0.8119], ["P", "4e", 0.1867, 0.6501, 0.9795], ["O", "4e", 0.1198, 0.172, 0.5991], ["O", "4e", 0.2347, 0.0232, 0.9852], ["O", "4e", 0.27, 0.5783, 0.838], ["O", "4e", 0.2709, 0.5823, 0.1677], ["O", "4e", 0.3179, 0.727, 0.5078]], "relaxed_in": "r²SCAN+U (U = 1.7 eV on Mn)", "starting_structure": "a measured one from the Crystallography Open Database", "slab": {"atoms": 256, "thickness_A": 20.3, "surface_cell": {"a": 11.37, "b": 14.97, "gamma": 90.0}}}, "ground_state": {"method": "r²SCAN+U", "program": "dft", "energy_above_hull_meV_per_atom": 0, "magnetic_order": "antiferromagnetic"}, "notes_on_the_results": {"notes": ["Relaxing moves O atoms by up to 1.3 Å, so the values are of a face that has rearranged, and may no longer end as it was cut.", "The values leave out spin–orbit coupling, which takes the crystal's gap from 3.24 to 2.70 eV, and can move both band edges.", "The remaining notes are on the crystal's structure and ground state.", "The ground state's band edges weren't searched for again with spin–orbit coupling, so its gap with that may be too wide."]}, "run_times": {"this_property": ["The learned potential PET-OMat, first guess at the structure, which DFT may not use (64 atoms): 12 s on 4 vCPUs (Intel Xeon).", "The learned potential PET-OMat, screening and relaxations of candidate slabs, 5 runs: from 12 s (at most 96 atoms) to 33 min (at most 200 atoms, 12 faces) on 16 vCPUs (AMD EPYC), summing to 48 min.", "r²SCAN+U relaxation in a fixed cell, 4 runs (spin-polarised, cell with vacuum): from 70 s (64 atoms, 6 k-points, 8 steps) to 7.5 min (128 atoms, 4 k-points, 12 steps) on 16 vCPUs (AMD EPYC), summing to 19 min.", "r²SCAN+U relaxation in a fixed cell (256 atoms, 4 k-points, spin-polarised, cell with vacuum, 6 steps): 5.7 min on 32 vCPUs (AMD EPYC).", "r²SCAN+U single point, 10 runs (spin-polarised): from 20 s (64 atoms, 18 k-points) to 5.6 min (256 atoms, 4 k-points, cell with vacuum) on 16 vCPUs (AMD EPYC), summing to 18 min.", "r²SCAN+U single point with band energies, 4 runs (spin-polarised): from 19 s (64 atoms, 12 k-points, bands at 1 k-point) to 18 min (256 atoms, 4 k-points, bands at 14 k-points, cell with vacuum) on 16 vCPUs (AMD EPYC), summing to 25 min.", "HSE06 single point with band energies (64 atoms, 6 k-points, bands at 2 k-points, spin-polarised): 77 s on 32 vCPUs (AMD EPYC).", "HSE06 single point, 2 runs (spin-polarised, cell with vacuum): 2.8 min (64 atoms, 4 k-points) and 18 min (192 atoms, 2 k-points) on 16 vCPUs (AMD EPYC).", "Together these used 39 vCPU-hours.", "These runs were for 3 cuts of its faces together."]}}